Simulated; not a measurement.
{"formula": "Mn3Am2Sb4S12", "space_group": "C2/m", "property": "magnetic ground state among collinear orders", "method": {"name": "r²SCAN", "program": "dft", "known_error": "On compounds of Ce, Yb and the actinides in our tests, it told rightly whether a magnet has a net moment or is an antiferromagnet in 29 of 41, and gave moments to 30 of 43 that have no magnetic order."}, "notes": ["The moments are spins alone, and a site's is that within a sphere whose radius is about 0.4 of its atom's shortest bond.", "A label such as Mn1 counts that element's sites, in the structure's order.", "The values with spin–orbit coupling rest on a further run, with no atom moved and the spins started along c. All the others leave it out.", "Nearly all the compounds of Am from which the hull is built are copies of like elements' compounds, so a missing competing phase is likelier than usual.", "A partly filled 5f shell has several states in r²SCAN, and a calculation can end in one that is up to 0.1 eV per atom above the lowest, with another gap and another ranking of the magnetic orders. In our tests against measurement, r²SCAN bound trivalent americium too weakly, by about 0.8 eV for each Am atom, and tetravalent by 0.4. So it can make americium divalent where it really isn't.", "The moments on americium are the spins alone, without the orbital moment. In trivalent americium, the usual kind, the orbital moment cancels the spin, so americium may really have no moment.", "Plain r²SCAN's moments in the antiferromagnetic metals that we tested were about right where the measured ones are large, but 1 to 2 μB too high where those are about 2 μB or less. Plain r²SCAN also gives moments, small or large, to many metals that have no magnetic order.", "Without a U, r²SCAN can turn an insulating sulfide or selenide with moments into a metal, as r²SCAN did GaV₄S₈ in our tests, though most such metals had no gap in HSE06 either."], "caution": "Some of these results are doubtful; see the notes after them.", "structure": {"cell": {"a": 20.11, "b": 3.849, "c": 14.922, "beta": 126.72}, "sites": [["Mn", "2a", 0, 0, 0], ["Mn", "4i", 0.1993, 0, 0.3805], ["Am", "4i", 0.2422, 0, 0.135], ["Sb", "4i", 0.1089, 0, 0.55], ["Sb", "4i", 0.4598, 0, 0.1814], ["S", "4i", 0.0585, 0, 0.1955], ["S", "4i", 0.1652, 0, 0.8947], ["S", "4i", 0.2584, 0, 0.7063], ["S", "4i", 0.3412, 0, 0.5487], ["S", "4i", 0.4014, 0, 0.9787], ["S", "4i", 0.4093, 0, 0.3509]], "relaxed_in": "r²SCAN", "starting_structure": "a guess, made by putting other elements into another crystal's structure, with its cell estimated from like compounds, by learned potentials and a fit to DFT's volumes"}, "values": {"magnetic_order": "antiferromagnetic", "kind_of_order_is_decided_in_this_method": false, "net_moment_μB_per_formula_unit": 0.0, "site_moments_μB": {"Mn1": [4.12, -4.12], "Mn2": [4.15, -4.15], "Am": [6.16, -6.16], "S2": [0.06, -0.06], "S6": [0.03, -0.03]}, "with_spin_orbit": {"sizes_of_spin_moments_μB": {"Mn": 4.15, "Am": 5.93}}, "without_it_on_the_same_k_points": {"sizes_of_spin_moments_μB": {"Mn": 4.14, "Am": 6.16}}, "list_of_orders": [{"order": "parallel spins", "energy_meV_per_magnetic_atom": 0}, {"order": "the ground state's order (spins opposed in all of the Mn2–Mn2 pairs at 3.53 Å, none of the Am–Mn1 pairs at 4.01 Å, none of the Mn1–Mn2 pairs at 4.55 Å, none of the Am–Am pairs at 4.65 Å, none of the Am–Mn1 pairs at 5.56 Å and none of the Am–Mn2 pairs at 5.69 Å)", "energy_meV_per_magnetic_atom": 0.5}, {"order": "spins opposed in all of the Mn2–Mn2 pairs at 3.53 Å, none of the Am–Mn1 pairs at 4.01 Å, none of the Mn1–Mn2 pairs at 4.55 Å, all of the Am–Am pairs at 4.65 Å, none of the Am–Mn1 pairs at 5.56 Å and none of the Am–Mn2 pairs at 5.69 Å", "energy_meV_per_magnetic_atom": 6.4}, {"order": "spins opposed in all of the Mn2–Mn2 pairs at 3.53 Å, all of the Am–Mn1 pairs at 4.01 Å, none of the Mn1–Mn2 pairs at 4.55 Å, none of the Am–Am pairs at 4.65 Å, all of the Am–Mn1 pairs at 5.56 Å and all of the Am–Mn2 pairs at 5.69 Å", "energy_meV_per_magnetic_atom": 27}, {"order": "Am opposed to Mn (spins opposed in none of the Mn2–Mn2 pairs at 3.53 Å, all of the Am–Mn1 pairs at 4.01 Å, none of the Mn1–Mn2 pairs at 4.55 Å, none of the Am–Am pairs at 4.65 Å, all of the Am–Mn1 pairs at 5.56 Å and all of the Am–Mn2 pairs at 5.69 Å)", "energy_meV_per_magnetic_atom": 35}]}, "ground_state": {"method": "r²SCAN", "program": "dft", "energy_above_hull_meV_per_atom": 17}, "notes_on_the_results": {"notes": ["By their coarse meshes of k-points, the list's energies can be several meV off.", "One compound that might be among its lowest competing phases, Am₆Sb₆S₁₇ (structure by analogy, space group P2_12_12_1, with 116 atoms in its primitive cell), went uncalculated, so the energy above the hull may be too low.", "The magnetic order is undecided, since the lowest states are too close to rank with confidence. One of them has a net moment of 27.0 μB per formula unit, and the values are for another. Spins are opposed in all of the Mn2–Mn2 pairs at 3.45 Å and in none of the Am–Am pairs at 3.85 Å. The pairs that S bridges at over 140° are Am–S–Mn at 5.55 Å (159°) and 5.72 Å (164°), all parallel.", "This is the lowest state found from 24 collinear starts. The list's distances and energies, per Mn or Am atom, are from rougher runs with fewer k-points, on the structure relaxed from parallel spins. With the two compared states relaxed and with the full k-points, this state lies 2.1 meV per Mn or Am atom below parallel spins. The list leaves out further states, from +7.9 up.", "The ground state's Fermi level lies about 0.3 eV below a gap of about 0.9 eV, with 4 holes between them for every 42 atoms. r²SCAN puts the filled 5f levels of americium too high and the empty ones too low, which can close a gap.", "Spin–orbit coupling takes the ground state's density of states at the Fermi level from 0.43 to 0.52 per eV per atom."]}}